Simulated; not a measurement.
{"formula": "HgCd2SeS2", "space_group": "Cmc2_1", "property": "point defect", "of": {"defect": "F on Se's site"}, "method": {"name": "r²SCAN+rVV10 supercell at one k-point, searched from several starting structures in PBEsol, corrected for its size, and set against HSE06's band edges", "program": "VASP 6.6.1, with our DFT code for the band edges and the permittivity, and pydefect 0.10.1 for the correction"}, "notes": ["Charges from +1 to −1 were calculated, in a supercell of 48 atoms whose images lie 10.0 Å apart. There, at one mean-value k-point, away from Γ, VASP relaxed twelve defect structures with PBEsol, and then, with r²SCAN+rVV10, the best at each charge that the defect held. A relaxation stops, often at its first step in the second functional, once it is predicted to gain under 4 meV more in the first or 8 meV in the second, and that gain is counted. One that runs out of steps may have up to 50 meV left. The size correction (after Kumagai and Oba) uses a static permittivity of 11.2 to 13.3 by axis.", "Only the nearest neighbours are listed, so longer bonds may be left out.", "The remaining notes are on the crystal's structure and ground state.", "Without spin–orbit coupling, a narrow gap in r²SCAN+rVV10 of a compound of Sb, Te, Hg or Tl can be too wide as well as too narrow."], "values": {"host_band_gap_eV": 1.39, "stable_charges": [1, -1], "transition_levels": [{"charges": "+1/-1", "above_valence_band_eV": 1.26, "below_conduction_band_eV": 0.14}], "formation_energy_with_fermi_level_at_valence_band_top_eV": {"+1": -0.13, "-1": 2.39}, "formation_energy_with_fermi_level_in_mid_gap_eV": 0.57, "growth_for_these_energies": {"favours_the_defect": "most", "chemical_potentials_from_elements_at_0_K_eV": {"F": -3.25, "Se": -0.51}, "in_equilibrium_with": ["the phases into which the crystal would decompose, in its place", "elemental Hg", "solid CdS from the Materials Project", "solid HgSe from the Materials Project", "solid CdF₂ from the Materials Project", "solid HgS from the Materials Project"]}}, "structure": {"cell": {"a": 12.623, "b": 7.278, "c": 6.87}, "sites": [["Hg", "4a", 0, 0.1774, 0], ["Cd", "8b", 0.1722, 0.3383, 0.4831], ["Se", "4a", 0, 0.1718, 0.6115], ["S", "8b", 0.1696, 0.3363, 0.114]], "relaxed_in": "r²SCAN+rVV10", "starting_structure": "a calculated one from the Alexandria database"}, "ground_state": {"method": "r²SCAN+rVV10", "program": "our DFT code", "energy_above_hull_meV_per_atom": 29, "magnetic_order": "none"}, "notes_on_the_results": {"notes": ["Aligned by the mean electrostatic potential, HSE06's valence-band top lies 0.32 eV below r²SCAN+rVV10's, and its conduction-band bottom 0.26 eV above r²SCAN+rVV10's, whose gap is 0.81 eV with the supercell's settings. These values leave out spin–orbit coupling, which narrows the ground state's gap by 0.03 eV. Unless it is said below, a deep level stays put while those edges move, so its depth changes by that edge's shift.", "The level (+1/−1) takes more than one electron at once (negative U), and there the charge 0 lies 0.12 eV higher by a hydrogen-like estimate.", "At a charge of +1, it has 2 Cd at 2.22 Å, where Se had 2 Cd at 2.64 Å and 2 Hg at 2.66 Å (of which 2 Hg are now 3.48 to 3.56 Å away), and lies 0.6 Å off the site. At a charge of −1, it has 2 Cd at 2.20 Å, where Se had 2 Cd at 2.64 Å and 2 Hg at 2.66 Å (of which 2 Hg are now 2.96 Å away), and lies 1.3 Å off the site, and 2 Hg atoms have moved 0.7 to 0.9 Å towards the defect's site.", "These energies put the crystal 29 meV per atom above its competing phases of other formulas, which is within the functional's error, so it is taken as level with them, which narrows the chemical potentials' range or fixes them.", "F₂ is taken as no richer than at 1000 K and 1 bar, and all else is at 0 K. With the Fermi level less than 0.13 eV above the valence-band top its energy is below zero, so it would form until it had pushed the Fermi level back."], "on_the_method": {"known_error": "Twenty donors' levels were 0.15 eV from measured ones on average, but the seven deeper than 0.1 eV were 0.4 off and the worst 1.4; formation energies were 0.5 eV off for Schottky and Frenkel pairs, nearly all in halides, and a like calculation of neutral oxygen vacancies was 0.8 eV off."}}, "run_times": {"this_property": ["Our DFT code, r²SCAN single point, 2 runs (12 atoms): 14 s (36 k-points) and 27 s (120 k-points) on 4 vCPUs (AMD EPYC).", "Our DFT code, r²SCAN single point with band energies (12 atoms, 72 k-points, bands at 84 k-points): 18 s on 16 vCPUs (AMD EPYC).", "Our DFT code, r²SCAN single point with band energies (12 atoms, 72 k-points, bands at 4 k-points): 24 s on 4 vCPUs (AMD EPYC).", "Our DFT code, HSE06 single point (12 atoms, 60 k-points): 1.8 min on 16 vCPUs (AMD EPYC).", "Our DFT code, r²SCAN single point with band energies (12 atoms, 64 k-points, bands at 4 k-points): 17 s on 4 vCPUs (AMD EPYC).", "Our DFT code, r²SCAN DFPT Γ-point phonons, permittivity and Born charges with their ground state (12 atoms, 72 k-points, further k-points of its own for the field's response): 1.8 min on 16 vCPUs (AMD EPYC).", "pydefect, finite-size charge corrections, 11 runs: 2 to 3 s each on 4 vCPUs, summing to 23 s.", "Its runs, timed or not, include those on the perfect crystal, and any on an element, but not those behind its hull of competing phases."]}}